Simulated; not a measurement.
{"material": "ZrO2 with Al on 6.25% of the cation sites, Ce on 3.12% of the cation sites and compensating vacancies on 1.56% of the O sites, stress-free", "wanted": "its permittivity, stiffness and piezoelectric constants", "series": ["Fluorite oxides with 2 Al on cation sites, 1 Ce on cation sites and 1 anion vacancy, in a cell of 32 formula units, stress-free: the host changes", "ZrO2 with 2 Al on cation sites, 1 X on cation sites and 1 anion vacancy, in a cell of 32 formula units, stress-free: the element X changes", "ZrO2 with 2 X on cation sites, 1 Ce on cation sites and 1 anion vacancy, in a cell of 32 formula units, stress-free: the element X changes", "ZrO2 with 2n Al on cation sites, n Ce on cation sites and n anion vacancies, in a cell of 32 formula units, stress-free: the number n changes"], "method": "Plane-wave PAW DFT in our DFT code, at 0 K, in a neutral periodic cell of 32 formula units, Zr29Al2CeO63, with a smooth cutoff centred at 570 eV (510 in HSE06). Structures were searched with the learned potential PET-MAD, and relaxed on the forces of r²SCAN+rVV10. The cations are in one fixed quasi-random arrangement. Vacancies and guest anions are on the lowest sites that a search of each stress-free phase found. The search for the tetragonal phase leans against forms in which Hf and Zr lose their eighth bond, so such a form can lie lower. The cell's edges are relaxed and its angles held, but for the monoclinic one. Values in r²SCAN, PBEsol, LDA and HSE06 are each relaxed again in that functional, on its own lattice. Gaps are between the last filled and the first empty level on four k-points that include Γ, after a search for lower electronic states. Optical permittivities and Born charges are by perturbation theory, on k-points that our DFT code refines. The ions' harmonic response, the stiffness and the Berry phases are by finite differences on the k-point (¼, ¼, ¼), and in HSE06 on those four points.", "definitions": "Permittivities are relative and at fixed strain, stiffnesses are at fixed field, and piezoelectric constants are the proper ones. All are those of one domain, with no part from moving walls, hopping defects or a change of phase. Axes 1, 2 and 3 are x, y and z, which lie along or near each cell's a, b and c. In the polar phase a is the long axis, and c points along the polarisation as counted from the fluorite structure. The tetragonal phase has a cell like the fluorite's, and its fourfold axis is that of its largest shift, which is usually a. d33f is along c, with the plane across it clamped. A mean is a third of the trace. The effective polar frequency is that at which one vibration with all the Born charges' strength would give the ions' part of the permittivity. The shifts are means along axis 3, for a field or a strain along it, and linearity is tested only there. Coordinations are Hoppe's effective ones.", "known_errors": ["Mean errors of r²SCAN+rVV10 against measurements at room temperature, with marks that were set beforehand: monoclinic and polar fluorites' static permittivity, 17% on 4 values (mark 25%); bulk yttria-stabilised zirconia's static permittivity, 21% on 4 values (mark 20%) and 44% on 1 change with doping, which misses; doped tetragonal and cubic films' static permittivity, 41% on 6 values (mark 25%), which misses; yttria-stabilised zirconia's optical permittivity, 9% on 1 value (mark 10%).", "For HfO2 and its alloys alone, the sizes were off by these amounts: static permittivity −31 to +145% (8 values).", "For ZrO2 and its alloys alone, the sizes were off by these amounts: static permittivity −11 to +27% (6 values); optical permittivity +9% (1 value).", "Laboratories differ by up to about half on these permittivities. Stiffnesses, piezoelectric constants, strained films and uncompensated vacancies weren't checked against measurements.", "Against denser k-meshes, in one or two doped cells, the semilocal permittivities, stiffnesses and e33 moved by 0.2% at most, and the shears' e by under 2%, but the one k-point splits tetragonal HfO2's two equal principal values by up to 6%.", "In 16 polar cells VASP, along our DFT code's patterns of shifts, differed on average by 2.9% in the ions' part of ε33, 3.7% in e33 and 0.6% in C33.", "In 3 doped hafnias, the standard deviation between two or three quasi-random arrangements was 0 to 2% in the monoclinic phase's mean static permittivity, 1 to 5% in the polar one's, 18 to 39% in the tetragonal one's and 7 to 43% in e33.", "In 5 doped zirconias, the standard deviation between two or three quasi-random arrangements was 0 to 1% in the monoclinic phase's mean static permittivity, 1 to 10% in the polar one's, 2 to 7% in the tetragonal one's and 3 to 32% in e33."], "doubts": ["Some of these results are doubtful; see the notes after them."], "phases": {"polar orthorhombic (Pca2₁)": {"mean_static_permittivity": {"r²SCAN+rVV10": 27.0, "r²SCAN": 27.7, "PBEsol": 28.2, "LDA": 27.1, "HSE06": 26.6}, "static_permittivity_11_22_33": {"r²SCAN+rVV10": [21.6, 27.9, 31.6], "r²SCAN": [22.1, 29.0, 32.1], "PBEsol": [22.8, 29.5, 32.2], "LDA": [21.6, 27.7, 31.9], "HSE06": [21.4, 27.8, 30.7]}, "mean_optical_permittivity": {"r²SCAN+rVV10": 5.02, "r²SCAN": 5.0, "PBEsol": 5.49, "LDA": 5.48, "HSE06": 4.62}, "e33_C_per_m2": {"r²SCAN+rVV10": -1.8, "r²SCAN": -1.54, "PBEsol": -1.69, "LDA": -2.04, "HSE06": -1.39}, "e31_C_per_m2": {"r²SCAN+rVV10": -1.34, "r²SCAN": -1.54, "PBEsol": -1.21, "LDA": -0.8, "HSE06": -1.6}, "e32_C_per_m2": {"r²SCAN+rVV10": -1.82, "r²SCAN": -1.72, "PBEsol": -1.69, "LDA": -1.8, "HSE06": -1.58}, "e15_C_per_m2": {"r²SCAN+rVV10": -0.13, "r²SCAN": -0.17, "PBEsol": -0.14, "LDA": -0.09, "HSE06": -0.2}, "e24_C_per_m2": {"r²SCAN+rVV10": 0.85, "r²SCAN": 0.86, "PBEsol": 0.85, "LDA": 0.88, "HSE06": 0.77}, "d33_pm_per_V": {"r²SCAN+rVV10": -3.4, "r²SCAN": -2.4, "PBEsol": -3.3, "LDA": -4.7, "HSE06": -1.9}, "d31_pm_per_V": {"r²SCAN+rVV10": -1.6, "r²SCAN": -3.0, "PBEsol": -1.4, "LDA": 0.9, "HSE06": -3.7}, "d32_pm_per_V": {"r²SCAN+rVV10": -3.2, "r²SCAN": -2.8, "PBEsol": -3.1, "LDA": -3.6, "HSE06": -2.3}, "d15_pm_per_V": {"r²SCAN+rVV10": -1.9, "r²SCAN": -2.9, "PBEsol": -2.3, "LDA": -1.3, "HSE06": -3.7}, "d24_pm_per_V": {"r²SCAN+rVV10": 11.1, "r²SCAN": 11.5, "PBEsol": 11.8, "LDA": 11.6, "HSE06": 9.9}, "d33f_pm_per_V": {"r²SCAN+rVV10": -4.91, "r²SCAN": -4.12, "PBEsol": -4.74, "LDA": -5.57, "HSE06": -3.55}, "C11_C22_C33_GPa": {"r²SCAN+rVV10": [330, 376, 365], "r²SCAN": [309, 375, 369], "PBEsol": [320, 364, 354], "LDA": [355, 382, 367], "HSE06": [306, 389, 384]}, "C23_C13_C12_GPa": {"r²SCAN+rVV10": [128, 108, 135], "r²SCAN": [128, 100, 126], "PBEsol": [126, 108, 133], "LDA": [133, 126, 151], "HSE06": [132, 96, 124]}, "C44_C55_C66_GPa": {"r²SCAN+rVV10": [78, 64, 103], "r²SCAN": [76, 58, 97], "PBEsol": [73, 60, 98], "LDA": [77, 66, 106], "HSE06": [79, 55, 96]}, "Hill_bulk_and_shear_moduli_GPa": {"r²SCAN+rVV10": [200, 93], "r²SCAN": [193, 89], "PBEsol": [195, 88], "LDA": [212, 93], "HSE06": [195, 90]}, "gap_eV": {"r²SCAN+rVV10": 1.99, "r²SCAN": 1.97, "PBEsol": 1.76, "LDA": 1.78, "HSE06": 3.69}, "lattice_constants_A": {"r²SCAN+rVV10": [5.265, 5.056, 5.069], "r²SCAN": [5.282, 5.066, 5.083], "PBEsol": [5.25, 5.047, 5.059], "LDA": [5.201, 5.013, 5.021], "HSE06": [5.266, 5.051, 5.069]}, "what_explains_them_in_r²SCAN+rVV10": {"volume_per_cation_site_A3": 33.73, "density_g_per_cm3": 5.919, "by_element": {"Al": {"coordination": 5.7, "bond_A": 1.957, "bader_charge_e": 2.6, "mean_born_charge_e": 3.47, "shift_against_O_pm_per_MV_per_cm": 0.53, "shift_against_O_pm_per_percent_of_strain": -0.44}, "Zr": {"coordination": 6.5, "bond_A": 2.137, "bader_charge_e": 2.68, "mean_born_charge_e": 5.34, "shift_against_O_pm_per_MV_per_cm": 1.15, "shift_against_O_pm_per_percent_of_strain": -1.34}, "Ce": {"coordination": 5.8, "bond_A": 2.244, "bader_charge_e": 2.37, "mean_born_charge_e": 5.41, "shift_against_O_pm_per_MV_per_cm": 1.84, "shift_against_O_pm_per_percent_of_strain": -0.67}, "O": {"coordination": 3.3, "bond_A": 2.126, "bader_charge_e": -1.36, "mean_born_charge_e": -2.65}}, "largest_shear_stress_that_the_held_shape_leaves_GPa": 1.7, "anions'_mean_polar_shift_A": 0.24, "vacancies'_and_guest_anions'_sites": [{"what": "anion vacancy", "bonded_sites": ["Al", "Ce", "Zr", "Zr"], "nearest_dopant_A": 2.2}], "effective_polar_frequency_per_cm": 289, "ions'_part_of_the_permittivity_33": {"linear": 26.6, "between fields of ±1 MV/cm": 26.7}, "with_the_ions_clamped": {"e33_C_per_m2": 0.59, "C33_GPa": 423}, "ions'_part_of_e33_C_per_m2": {"linear": -2.39, "between strains of ±0.5%": -2.39}}}, "tetragonal (P4₂/nmc)": {"mean_static_permittivity": {"r²SCAN+rVV10": 36.4, "r²SCAN": 37.8, "PBEsol": 39.4, "LDA": 33.1, "HSE06": 35.9}, "static_permittivity's_principal_values": {"r²SCAN+rVV10": [20.3, 43.3, 45.6], "r²SCAN": [20.5, 44.8, 47.9], "PBEsol": [21.6, 45.9, 50.7], "LDA": [28.1, 34.5, 36.6], "HSE06": [20.3, 42.5, 44.8]}, "mean_optical_permittivity": {"r²SCAN+rVV10": 5.0, "r²SCAN": 4.97, "PBEsol": 5.46, "LDA": 5.53, "HSE06": 4.61}, "Hill_bulk_and_shear_moduli_GPa": {"r²SCAN+rVV10": [189, 46]}, "gap_eV": {"r²SCAN+rVV10": 2.43, "r²SCAN": 2.4, "PBEsol": 2.16, "LDA": 2.3, "HSE06": 4.12}, "lattice_constants_A": {"r²SCAN+rVV10": [5.215, 5.1, 5.081], "r²SCAN": [5.238, 5.112, 5.091], "PBEsol": [5.195, 5.089, 5.07], "LDA": [5.047, 5.071, 5.047], "HSE06": [5.22, 5.096, 5.074]}, "share_of_Hf_and_Zr_with_eight_bonds_of_those_that_vacancies_allow": {"r²SCAN+rVV10": 0.71, "r²SCAN": 0.63, "PBEsol": 0.71, "LDA": 1.0, "HSE06": 0.59}, "what_explains_them_in_r²SCAN+rVV10": {"volume_per_cation_site_A3": 33.78, "density_g_per_cm3": 5.91, "by_element": {"Al": {"coordination": 4.0, "bond_A": 1.796, "bader_charge_e": 2.58, "mean_born_charge_e": 3.1, "shift_against_O_pm_per_MV_per_cm": 0.97}, "Zr": {"coordination": 6.5, "bond_A": 2.144, "bader_charge_e": 2.69, "mean_born_charge_e": 5.37, "shift_against_O_pm_per_MV_per_cm": 1.69}, "Ce": {"coordination": 7.2, "bond_A": 2.297, "bader_charge_e": 2.41, "mean_born_charge_e": 5.35, "shift_against_O_pm_per_MV_per_cm": 1.65}, "O": {"coordination": 3.1, "bond_A": 2.116, "bader_charge_e": -1.36, "mean_born_charge_e": -2.66}}, "largest_shear_stress_that_the_held_shape_leaves_GPa": 0.8, "anions'_mean_tetragonal_shift_along_a_b_c_A": [0.29, 0.08, 0.05], "vacancies'_and_guest_anions'_sites": [{"what": "anion vacancy", "bonded_sites": ["Al", "Zr", "Zr", "Zr"], "nearest_dopant_A": 2.1}], "effective_polar_frequency_per_cm": 241, "ions'_part_of_the_permittivity_33": {"linear": 40.3, "between fields of ±1 MV/cm": 40.2}}}, "monoclinic (P2₁/c)": {"mean_static_permittivity": {"r²SCAN+rVV10": 20.3, "r²SCAN": 20.7, "PBEsol": 21.3, "LDA": 20.1, "HSE06": 20.0}, "static_permittivity's_principal_values": {"r²SCAN+rVV10": [17.4, 21.6, 22.1], "r²SCAN": [17.8, 22.0, 22.4], "PBEsol": [18.2, 22.7, 23.2], "LDA": [17.1, 21.2, 21.9], "HSE06": [17.4, 21.2, 21.4]}, "mean_optical_permittivity": {"r²SCAN+rVV10": 4.86, "r²SCAN": 4.83, "PBEsol": 5.28, "LDA": 5.28, "HSE06": 4.47}, "Hill_bulk_and_shear_moduli_GPa": {"r²SCAN+rVV10": [176, 90]}, "gap_eV": {"r²SCAN+rVV10": 2.33, "r²SCAN": 2.32, "PBEsol": 2.09, "LDA": 2.11, "HSE06": 4.12}, "lattice_constants_A": {"r²SCAN+rVV10": [5.284, 5.13, 5.2], "r²SCAN": [5.314, 5.151, 5.201], "PBEsol": [5.283, 5.127, 5.185], "LDA": [5.23, 5.085, 5.152], "HSE06": [5.307, 5.147, 5.176]}, "what_explains_them_in_r²SCAN+rVV10": {"angles_deg": [90.0, 90.0, 99.0], "volume_per_cation_site_A3": 34.8, "density_g_per_cm3": 5.737, "by_element": {"Al": {"coordination": 5.3, "bond_A": 1.934, "bader_charge_e": 2.59, "mean_born_charge_e": 3.4, "shift_against_O_pm_per_MV_per_cm": 0.8}, "Zr": {"coordination": 6.6, "bond_A": 2.137, "bader_charge_e": 2.68, "mean_born_charge_e": 5.27, "shift_against_O_pm_per_MV_per_cm": 0.59}, "Ce": {"coordination": 6.6, "bond_A": 2.254, "bader_charge_e": 2.4, "mean_born_charge_e": 5.49, "shift_against_O_pm_per_MV_per_cm": 0.68}, "O": {"coordination": 3.3, "bond_A": 2.125, "bader_charge_e": -1.35, "mean_born_charge_e": -2.62}}, "largest_shear_stress_that_the_held_shape_leaves_GPa": 0.2, "vacancies'_and_guest_anions'_sites": [{"what": "anion vacancy", "bonded_sites": ["Al", "Zr", "Zr"], "nearest_dopant_A": 2.0}], "effective_polar_frequency_per_cm": 339, "ions'_part_of_the_permittivity_33": {"linear": 16.3, "between fields of ±1 MV/cm": 16.3}}}}, "changes": {"from": "ZrO2, stress-free", "the polar phase's mean static permittivity": {"r²SCAN+rVV10": 2.0, "r²SCAN": 1.9, "PBEsol": 1.8, "LDA": 2.6, "HSE06": 1.8, "methods_agree_on_the_sign": "yes"}, "the polar phase's e33, in C/m²": {"r²SCAN+rVV10": -0.14, "r²SCAN": -0.06, "PBEsol": -0.13, "LDA": -0.26, "HSE06": 0.02, "methods_agree_on_the_sign": "no"}, "the polar phase's d33 with its plane clamped, in pm/V": {"r²SCAN+rVV10": -0.48, "r²SCAN": -0.22, "PBEsol": -0.45, "LDA": -0.81, "HSE06": 0.01, "methods_agree_on_the_sign": "too close to tell"}, "the tetragonal phase's mean static permittivity": {"r²SCAN+rVV10": -12.3, "r²SCAN": -19.0, "PBEsol": -12.1, "LDA": -7.1, "HSE06": -16.4, "methods_agree_on_the_sign": "yes"}, "the monoclinic phase's mean static permittivity": {"r²SCAN+rVV10": 0.5, "r²SCAN": 0.6, "PBEsol": 0.7, "LDA": 0.6, "HSE06": 0.8, "methods_agree_on_the_sign": "yes"}}, "r²SCAN+rVV10_structure_of_the_polar_phase": {"cell_A": [[10.529, 0.0, 0.0], [0.0, 10.112, 0.0], [0.0, 0.0, 10.139]], "fractional_positions": {"Al": "0.9686 0.0042 0.9846; 0.4734 0.5052 0.4934", "Zr": "0.9847 0.9845 0.5077; 0.0171 0.7647 0.7626; 0.0198 0.7620 0.2459; 0.9846 0.4895 0.9982; 0.9945 0.4954 0.4929; 0.0136 0.2576 0.7497; 0.0133 0.2519 0.2402; 0.7629 0.9909 0.7564; 0.7738 0.9880 0.2431; 0.7382 0.7602 0.0032; 0.7317 0.7601 0.4998; 0.7676 0.4975 0.2544; 0.7323 0.2587 0.0027; 0.7559 0.2358 0.4735; 0.4890 0.9948 0.0065; 0.4870 0.9978 0.5048; 0.5104 0.7577 0.7504; 0.5160 0.7555 0.2537; 0.4830 0.4900 0.0062; 0.5068 0.2479 0.7526; 0.5138 0.2702 0.2648; 0.2603 0.9914 0.7617; 0.2682 0.9880 0.2512; 0.2386 0.7556 0.0030; 0.2352 0.7584 0.5056; 0.2742 0.4946 0.7463; 0.2649 0.4905 0.2556; 0.2302 0.2512 0.0004; 0.2328 0.2504 0.4925", "Ce": "0.7572 0.4996 0.7365", "O": "0.8646 0.8641 0.8809; 0.8824 0.8488 0.6293; 0.8683 0.8559 0.3738; 0.9027 0.8737 0.1212; 0.9281 0.5973 0.8244; 0.8252 0.5911 0.5519; 0.9400 0.5907 0.3149; 0.8191 0.5951 0.0753; 0.8645 0.3539 0.8721; 0.8857 0.3538 0.6143; 0.8699 0.3606 0.3658; 0.8824 0.3568 0.1209; 0.9322 0.0916 0.8243; 0.8191 0.0828 0.5799; 0.9181 0.1053 0.3433; 0.8200 0.0924 0.0661; 0.6116 0.8948 0.8760; 0.6310 0.8907 0.6262; 0.6168 0.8981 0.3767; 0.6421 0.8920 0.1263; 0.6813 0.6690 0.8262; 0.5773 0.6345 0.5816; 0.6871 0.6656 0.3205; 0.5693 0.6571 0.0748; 0.6070 0.3895 0.8712; 0.6175 0.3959 0.4096; 0.6334 0.3970 0.1347; 0.6782 0.1580 0.8248; 0.5828 0.1689 0.5742; 0.6810 0.1596 0.3079; 0.5652 0.1632 0.0767; 0.3634 0.8576 0.8780; 0.3836 0.8637 0.6276; 0.3684 0.8594 0.3800; 0.3962 0.8593 0.1284; 0.4302 0.5976 0.8359; 0.3274 0.5973 0.5718; 0.4391 0.5896 0.3313; 0.3204 0.5913 0.0831; 0.3596 0.3551 0.8761; 0.4340 0.3913 0.6334; 0.3658 0.3653 0.3882; 0.3839 0.3546 0.1325; 0.4264 0.0903 0.8324; 0.3309 0.1090 0.5916; 0.4301 0.1017 0.3343; 0.3174 0.0895 0.0758; 0.1069 0.9025 0.8934; 0.1339 0.8946 0.6337; 0.1157 0.8954 0.3808; 0.1563 0.8720 0.1404; 0.1843 0.6624 0.8204; 0.0710 0.6575 0.5791; 0.1838 0.6547 0.3322; 0.0699 0.6534 0.0702; 0.1123 0.3962 0.8698; 0.1488 0.3887 0.6193; 0.1149 0.3873 0.3682; 0.1341 0.3864 0.1220; 0.1799 0.1612 0.8223; 0.0691 0.1538 0.5728; 0.1783 0.1541 0.3214; 0.0626 0.1398 0.0700"}}, "notes_on_the_results": {"doubts": ["In r²SCAN+rVV10, r²SCAN, PBEsol and HSE06 the tetragonal cell has distorted with the cell's own period, and only 59 to 71% of the Hf and Zr that could have eight bonds keep them. That can halve its permittivity. The other methods are in a less distorted form."]}, "run_times": ["one phase's search with PET-MAD, and its r²SCAN+rVV10 relaxations in our DFT code, 6 runs (95 atoms): 579 to 4,132 s each on 8 vCPUs (AMD EPYC, Intel Xeon).", "r²SCAN+rVV10 relaxations and responses to fields and strains, for 3 phases, in our DFT code (95 atoms): 6,042 s on 16 vCPUs (Intel Xeon).", "the phases relaxed again in r²SCAN, in our DFT code, with steps from PET-MAD (95 atoms): 161 s on 8 vCPUs (AMD EPYC).", "r²SCAN relaxations and responses to fields and strains, for 3 phases, in our DFT code (95 atoms): 3,505 s on 16 vCPUs (Intel Xeon Platinum 8488C).", "the phases relaxed again in PBEsol, in our DFT code, with steps from PET-MAD (95 atoms): 98 s on 8 vCPUs (AMD EPYC).", "PBEsol relaxations and responses to fields and strains, for 3 phases, in our DFT code (95 atoms): 2,375 s on 16 vCPUs (Intel Xeon).", "the phases relaxed again in LDA, in our DFT code, with steps from PET-MAD (95 atoms): 145 s on 8 vCPUs (AMD EPYC).", "LDA relaxations and responses to fields and strains, for 3 phases, in our DFT code (95 atoms): 1,185 s on 16 vCPUs (Intel Xeon 6975P-C).", "HSE06 relaxations and responses to fields and strains, for 3 phases, in our DFT code (95 atoms): 503 s on one H100."]}